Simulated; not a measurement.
{"formula": "RbAlSiO4", "space_group": "Pna2_1", "property": "point defect", "of": {"defect": "Mn on Al's site"}, "method": {"name": "HSE06 supercell at one k-point, with the atoms held where r²SCAN left them after a search in PBEsol, and corrected for its size", "program": "VASP 6.6.1, with our DFT code for the band gap and the permittivities, and pydefect 0.10.1 for the correction", "known_error": "Twelve levels of V to Ni in five semiconductors, none an oxide or halide, lay 0.2 eV too near the valence band on average and up to 0.75."}, "notes": ["Charges from +4 to −2 were calculated, in a supercell of 56 atoms whose images lie 10.2 Å apart. There, at one mean-value k-point, away from Γ, VASP relaxed 38 defect structures with PBEsol, and then, with r²SCAN, the best at each charge that the defect held. A relaxation stops, often at its first step in the second functional, once it is predicted to gain under 4 meV more in the first or 8 meV in the second, and that gain is counted. One that runs out of steps may have up to 50 meV left. The size correction (after Kumagai and Oba) uses a static permittivity of 6.5 to 7.7 by axis.", "Only the nearest neighbours are listed, so longer bonds may be left out.", "The remaining notes are on the crystal's structure and ground state.", "The gap in r²SCAN is typically 20 to 30% too narrow, by our tests."], "caution": "Some of these results are doubtful; see the notes after them.", "structure": {"cell": {"a": 8.756, "b": 9.209, "c": 5.324}, "sites": [["Rb", "4a", 0.0011, 0.2065, 0], ["Al", "4a", 0.1875, 0.5832, 0.0196], ["Si", "4a", 0.1934, 0.416, 0.52], ["O", "4a", 0.0097, 0.415, 0.5184], ["O", "4a", 0.2423, 0.9595, 0.743], ["O", "4a", 0.2429, 0.0337, 0.2237], ["O", "4a", 0.2476, 0.7564, 0.1024]], "relaxed_in": "r²SCAN", "starting_structure": "a calculated one from the Materials Project"}, "values": {"host_band_gap_eV": 6.25, "stable_charges": [2, 1, 0, -1], "transition_levels": [{"charges": "+2/+1", "above_valence_band_eV": 0.23, "below_conduction_band_eV": 6.02}, {"charges": "+1/0", "above_valence_band_eV": 1.25, "below_conduction_band_eV": 5.0}, {"charges": "0/-1", "above_valence_band_eV": 3.3, "below_conduction_band_eV": 2.95}]}, "ground_state": {"method": "r²SCAN", "program": "our DFT code", "energy_above_hull_meV_per_atom": 0, "magnetic_order": "none"}, "notes_on_the_results": {"notes": ["VASP then ran HSE06 on six of the defect's structures and on the perfect cell, with the atoms held. Those are the states that were stable in r²SCAN or might become so, with any other spin that lay lowest in PBEsol but that neither of the two could hold, and the hybrid hasn't tested any other charge. The valence-band top is the perfect cell's highest level, moved by r²SCAN's step from its k-point to the true top, and the gap of 6.3 eV is HSE06's by our DFT code.", "As the Fermi level rises through the gap, the defect's charge goes from +2 to +1, then 0, then −1. (+2/+1) lies 0.23 eV above the valence-band top and 6.02 eV below the conduction-band bottom. (+1/0) lies 1.25 eV above the valence-band top and 5.00 eV below the conduction-band bottom. (0/−1) lies 3.30 eV above the valence-band top and 2.95 eV below the conduction-band bottom.", "Counting from the valence-band top, the study from r²SCAN's energies, in the same gap, has (+2/+1) at 0.84 eV; (+1/0) at 1.86 eV; (0/−1) at 3.66 eV.", "At a charge of +2, with two unpaired electrons and 90% of the atoms' spin on one Mn, it has 4 O at 1.67 to 1.71 Å, where Al had 4 O at 1.73 to 1.76 Å. At a charge of +1, with three unpaired electrons and 95% of the atoms' spin on one Mn, it has 4 O at 1.74 to 1.81 Å, where Al had 4 O at 1.73 to 1.76 Å. At a charge of 0, with four unpaired electrons and 95% of the atoms' spin on one Mn, it has 4 O at 1.84 to 1.90 Å, where Al had 4 O at 1.73 to 1.76 Å. At a charge of −1, with five unpaired electrons and 96% of the atoms' spin on one Mn, it has 4 O at 1.99 to 2.01 Å, where Al had 4 O at 1.73 to 1.76 Å.", "In HSE06 some of the charge is in a band at a charge of −2, so that state is left out.", "At a charge of +2, HSE06 leaves a force of 1.0 eV/Å, net of any in the perfect cell, on an atom, so that state might gain up to some tenths of an eV by relaxing.", "Where Mn has a partly filled d or f shell, its levels are less sure, since its structures and spins come from semilocal functionals, and a hybrid too can misplace such a shell. That near the valence-band top, and at so high a charge, (+2/+1) may not lie in the gap at all, given the error of the correction for the cell's size.", "These further numbers aren't settled. A state at a charge of +4 isn't counted, since a carrier is held only weakly or loosely, and a distortion that wasn't calculated might trap it. If it is counted, then by HSE06's own states, at +4, +2, +1, 0, −1 and −2, the uncounted state at a charge of +4 misses being stable by 0.42 eV. The energy of so spread a hole depends on the cell. At its one k-point, the perfect crystal's highest filled level lies 0.02 eV below the valence-band top, and the hole gains up to 0.15 eV by exchange with itself.", "In the study in r²SCAN, the last hole at a charge of +2 is bound hardly more deeply, if at all, than one that traps itself in the perfect crystal, which gains 1.07 eV with its self-interaction avoided. So it may belong or pass to the host, and that charge may not be stable. HSE06 often makes so wide a gap too narrow, by a few tenths of an eV or, in the widest, by over 2 eV, so levels may lie further from one edge or both than is given, and one just inside the true gap may be missed."]}, "run_times": {"this_property": ["Our DFT code, r²SCAN single point (28 atoms, 24 k-points): 16 s on 4 vCPUs (AMD EPYC).", "Our DFT code, HSE06 single point with band energies (28 atoms, 18 k-points, bands at 1 k-point): 2.0 min on 16 vCPUs (AMD EPYC).", "Our DFT code, r²SCAN single point with band energies (28 atoms, 54 k-points, bands at 4 k-points): 26 s on 4 vCPUs (AMD EPYC).", "Our DFT code, r²SCAN DFPT Γ-point phonons, permittivity and Born charges with their ground state (28 atoms, 24 k-points, further k-points of its own for the field's response): 70 s on 16 vCPUs (AMD EPYC).", "pydefect, finite-size charge corrections, 44 runs: 2 to 3 s each on 4 vCPUs, summing to 94 s.", "Its runs, timed or not, include those on the perfect crystal, and the semilocal search for the defect's structures."]}}